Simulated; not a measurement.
{"formula": "TaPd4Zn5", "space_group": "P4/mmm", "property": "plasma frequency and Fermi velocity", "method": {"name": "r²SCAN", "program": "The DFT code and BoltzTraP2 26.3.1", "known_error": "In our tests on 28 metals, its plasma frequencies missed the measured ones by 13% in the median and were mostly too high, most of all in the magnets Fe and FeSn, at 1.7 and 2.6 times the measured."}, "notes": ["BoltzTraP2 interpolated the bands from 366 irreducible k-points. The sums over the Fermi surface are at 300 K, without spin–orbit coupling. The plasma frequency is Drude's, unscreened. All electrons are taken to have one mean free path λ, which isn't calculated. Correlations that make electrons heavier are left out."], "values": {"plasma_frequency_eV": 5.17, "rms_fermi_velocity_1e5_m_per_s": 7.0, "resistivity_times_mean_free_path_1e-16_ohm_m2": 13.6, "lowest_plasma_frequency_eV": 5.01, "highest_plasma_frequency_eV": 5.47, "resistivity_times_mean_free_path_along_best_axis_1e-16_ohm_m2": 12.4, "resistivity_times_mean_free_path_along_worst_axis_1e-16_ohm_m2": 14.4}, "structure": {"cell": {"a": 2.903, "c": 16.96}, "sites": [["Ta", "1a", 0, 0, 0], ["Pd", "2g", 0, 0, 0.2096], ["Pd", "2g", 0, 0, 0.4028], ["Zn", "1d", 0.5, 0.5, 0.5], ["Zn", "2h", 0.5, 0.5, 0.1125], ["Zn", "2h", 0.5, 0.5, 0.3053]], "relaxed_in": "r²SCAN", "starting_structure": "a calculated one from the Alexandria database"}, "ground_state": {"method": "r²SCAN", "program": "dft", "energy_above_hull_meV_per_atom": 45, "magnetic_order": "none"}, "notes_on_the_results": {"notes": ["The plasma frequency is 5.01 eV in the ab plane and 5.47 along c, with a root mean square of 5.17. On their own k-mesh, these sums have 0.30 states per eV and atom at the Fermi level.", "The resistivity times λ is 14.4 × 10⁻¹⁶ Ω m² in the ab plane and 12.4 along c, with a harmonic mean of 13.6."]}, "run_times": {"this_property": ["r²SCAN single point with band energies (10 atoms, 392 k-points, bands at 63 k-points): 19 s on 4 vCPUs (AMD EPYC).", "r²SCAN single point with band energies, 4 runs (10 atoms, 392 k-points): from 11 s (bands at 162 k-points) to 19 s (bands at 366 k-points) on 16 vCPUs (AMD EPYC), summing to 62 s.", "BoltzTraP2, band interpolation and Boltzmann transport, 3 runs (10 atoms, 9 bands): from 10 s (63 irreducible k-points) to 11 s (162 irreducible k-points) on 4 vCPUs (AMD EPYC), summing to 31 s.", "Together these used 20 vCPU-minutes."]}}